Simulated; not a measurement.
{"formula": "TlLaGeSe4", "space_group": "Pbca", "property": "point defect", "of": {"defect": "Pr on La's site"}, "method": {"name": "HSE06 supercell at one k-point, with the atoms held where r²SCAN+rVV10 left them after a search in PBEsol, and corrected for its size, with the 4f electrons of Pr held in the core, as many as Pr³⁺ has", "program": "VASP 6.6.1, with our DFT code for the band gap and the permittivities, and pydefect 0.10.1 for the correction", "known_error": "This sort of defect wasn't checked systematically, but donors' levels deeper than 0.1 eV were 0.3 eV from measured ones on average, and anion vacancies' 0.5 eV; any level at which the 4f shell of Pr gains or loses an electron is missing, and so is any charge that needs one."}, "notes": ["Charges from +2 to −2 were calculated, in a supercell of 112 atoms whose images lie 13.6 Å apart. There, at one mean-value k-point, away from Γ, VASP relaxed 15 defect structures with PBEsol, and then, with r²SCAN+rVV10, the best at each charge that the defect held. A relaxation stops, often at its first step in the second functional, once it is predicted to gain under 4 meV more in the first or 8 meV in the second, and that gain is counted. One that runs out of steps may have up to 50 meV left. The size correction (after Kumagai and Oba) uses a static permittivity taken as 14.4 to 19.1 by axis. In our DFT code's perturbation theory with r²SCAN a polar vibration is too near zero in frequency to fix the permittivity, and that vibration is taken as real and very soft.", "The 4f electrons of Pr are held in the core, so any band edge, level or trapping that they would bring is left out.", "An electron that might trap itself beside it wasn't sought. Only the nearest neighbours are listed, so longer bonds may be left out.", "The remaining notes are on the crystal's structure and ground state.", "The gap in r²SCAN+rVV10 is typically 20 to 30% too narrow, by our tests.", "With spin–orbit coupling a gap in r²SCAN+rVV10 is usually too narrow, so it needn't be nearer the real one than the gap without."], "caution": "The crystal's structure or ground state is in some doubt; see the notes after the results.", "values": {"host_band_gap_eV": 1.99, "stable_charges": [0], "transition_levels": []}, "structure": {"cell": {"a": 7.132, "b": 19.116, "c": 11.54}, "sites": [["Tl", "8c", 0.1695, 0.1969, 0.2476], ["La", "8c", 0.2277, 0.0664, 0.8935], ["Ge", "8c", 0.2158, 0.1134, 0.5564], ["Se", "8c", 0.0331, 0.685, 0.0015], ["Se", "8c", 0.0726, 0.5844, 0.4069], ["Se", "8c", 0.0932, 0.6605, 0.7031], ["Se", "8c", 0.1232, 0.0047, 0.6411]], "relaxed_in": "r²SCAN+rVV10", "starting_structure": "a measured one from the Crystallography Open Database"}, "ground_state": {"method": "r²SCAN+rVV10", "program": "our DFT code", "energy_above_hull_meV_per_atom": 0, "magnetic_order": "none"}, "notes_on_the_results": {"notes": ["VASP then ran HSE06 on one of the defect's structures and on the perfect cell, with the atoms held. Those are the states that were stable in r²SCAN or might become so, and the hybrid hasn't tested any other charge. The valence-band top is the perfect cell's highest level, moved by r²SCAN's step from its k-point to the true top, and the gap of 2.0 eV is HSE06's by our DFT code. These values leave out spin–orbit coupling, which narrows the ground state's gap by 0.13 eV.", "The defect is neutral at every Fermi level, with no level found in the gap. No positive state was found to be stable in the gap. No negative state was found to be stable in the gap.", "Counting from the valence-band top, the study from r²SCAN+rVV10's energies, in the same gap, has no level in the gap.", "At a charge of 0, it has 8 Se at 3.06 to 3.33 Å and 1 Ge at 3.64 Å, where La had 8 Se at 3.08 to 3.34 Å and 1 Ge at 3.64 Å.", "The remaining notes are on the crystal's structure and ground state.", "The ground state's band edges weren't searched for again with spin–orbit coupling, so its gap with that may be too wide."]}, "run_times": {"this_property": ["Our DFT code, r²SCAN single point (56 atoms, 6 k-points): 1.7 min on 4 vCPUs (Intel Xeon).", "Our DFT code, r²SCAN single point (56 atoms, 30 k-points): 59 s on 16 vCPUs (Intel Xeon).", "Our DFT code, r²SCAN single point with band energies, 5 runs (56 atoms): from 33 s (6 k-points, bands at 23 k-points) to 1.8 min (6 k-points, bands at 42 k-points) on 16 vCPUs, summing to 4.8 min.", "Our DFT code, HSE06 single point with band energies (56 atoms, 4 k-points, bands at 3 k-points): 17 min on 32 vCPUs (Intel Xeon).", "Our DFT code, r²SCAN DFPT Γ-point phonons, permittivity and Born charges with their ground state (56 atoms, 12 k-points, further k-points of its own for the field's response): 16 min on 16 vCPUs (Intel Xeon).", "pydefect, finite-size charge corrections, 18 runs: 2 to 6 s each on 4 vCPUs, summing to 57 s.", "Its runs, timed or not, include those on the perfect crystal, and the semilocal search for the defect's structures."]}}